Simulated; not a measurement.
{"molecule": "FeMe2", "what": "The cross section and rate for the ionisation of dimethyliron by electrons, with its polarisability, in the gas", "formula": "C2H6Fe", "ligands": {"Me": "methyl"}, "about": "Each species is calculated as one molecule in vacuum, in its lowest form found. Molecules are chosen to fill series, and some have never been made.", "series": ["The ions of MMe2, in the gas", "The ions of FeX2, in the gas"], "method": {"structure": "The lowest form found of the neutral, a quintet, from starts that the learned potential OrbMol-v2 proposed. It was relaxed in ωB97X-D3(BJ), in PySCF.", "cross_section": "The binary-encounter-Bethe (BEB) model of Kim and Rudd (Phys. Rev. A 50, 3954), a formula with no fitted constant, on the binding and kinetic energies of Hartree–Fock orbitals from PySCF 2.15.1. Those are in def2-TZVP. The level with the largest share (99%) of the orbital that ωB97X-D3(BJ)'s ion lacks is moved to ωB97M-V's vertical ionisation energy, as is any that lies above that, and the others keep Hartree–Fock's energies, which are often too deep. The rates depend strongly on those levels, so they're rougher than the peak. It's the total over all the ions that a collision gives, but leaves out excitation followed by autoionisation. Orbitals of like energies are listed together. Atoms beyond Ne have that basis uncontracted, and SBKJC core potentials, after Huo and Kim (Chem. Phys. Lett. 319, 576). Ionisation from those cores is left out.", "on_G₀W₀'s_levels": "The same sum, on ωB97X-D3(BJ)'s orbitals in that basis, with their binding energies from PySCF's G₀W₀ (density-fitted, by analytic continuation), and with no level moved. Each estimates a band of the photoelectron spectrum, without spin–orbit coupling, though beyond about 20 eV a real band often breaks up into satellites. Levels that DFT puts deeper than 40 eV only keep DFT's energies, and are marked so. A level's make-up is Löwdin's, in the free atoms' orbitals. Each spin has levels of its own, which only roughly stand for the ion's multiplets.", "dipole_and_polarisability": "ωB97M-V without its VV10 term, in PySCF, with all electrons in x2c-TZVPPall and diffuse functions. The polarisability is the electronic part alone, from the dipole in small static fields."}, "checks_against_measurements": ["On 1 measured peak cross section of a transition metal's compound, BEB on Hartree–Fock's levels is off by 0.30 Å² (2.0%), but that is too few to judge. BEB on G₀W₀'s levels is off by 9.7%.", "The rates, and the cross sections away from the peak, aren't checked.", "On 23 measured first photoelectron bands of transition metals' compounds (mostly closed shells), G₀W₀ is off by a mean of 0.25 eV (2.6%) and at most 0.7 eV, which passes the limit of 5% that was set beforehand. Their deeper levels aren't checked.", "On 16 measured polarisabilities (of hydrides, halides, three metallocenes and OsO4), ωB97M-V is off by a mean of 0.31 Å³ (3.6%), which passes the limit of 6% that was set beforehand, as do its trends. It had no case like this one, so this counts as unchecked."], "vertical_ionisation_energy_eV": {"ωB97M-V": 8.93, "PBE0-D3(BJ)": 8.69, "r²SCAN-D4": 8.49, "B2GP-PLYP-D3(BJ)": 8.8, "CCSD(T)": 8.95}, "Hartree–Fock_orbitals_[binding_eV,kinetic_eV,electrons]": [[9.3, 29.9, 1], [9.8, 31.8, 1, "moved to the ionisation energy"], [10.8, 31.6, 1], [11.6, 30.7, 1], [12.4, 181.4, 1], [13.7, 36.2, 2], [14.0, 24.9, 6], [16.3, 193.2, 1], [17.6, 196.2, 1], [18.0, 177.0, 1], [18.4, 190.1, 2], [24.2, 32.8, 3], [24.3, 36.2, 1], [67.0, 102.5, 1], [69.0, 103.1, 2], [80.1, 104.8, 2], [82.1, 106.5, 1], [109.9, 55.9, 1], [120.3, 56.9, 1], [303.9, 435.9, 4]], "BEB_cross_section_Å²": {"10 eV": 0.151, "12 eV": 0.578, "15 eV": 1.63, "20 eV": 3.9, "30 eV": 6.94, "50 eV": 9.32, "70 eV": 9.78, "100 eV": 9.51, "200 eV": 7.68, "500 eV": 4.66, "1000 eV": 2.88}, "its_peak": {"eV": 72, "Å²": 9.78}, "BEB_rate_coefficient_for_Maxwellian_electrons_m³_per_s": {"kT = 2 eV": {"value": 3.1e-16, "with_the_methods'_highest_and_lowest_ionisation_energies": [3.1e-16, 3.5e-16]}, "kT = 3 eV": {"value": 2.3e-15, "with_the_methods'_highest_and_lowest_ionisation_energies": [2.3e-15, 2.5e-15]}, "kT = 5 eV": {"value": 1.4e-14, "with_the_methods'_highest_and_lowest_ionisation_energies": [1.4e-14, 1.5e-14]}, "kT = 10 eV": {"value": 7.1e-14, "with_the_methods'_highest_and_lowest_ionisation_energies": [7.1e-14, 7.2e-14]}}, "on_G₀W₀'s_levels": {"G₀W₀_levels_[binding_eV,kinetic_eV,electrons,make-up]": [[9.1, 32.2, 2, "88% C 2p"], [9.3, 183.0, 1, "100% Fe 3d"], [10.4, 47.9, 1, "49% C 2p, 35% Fe 4s"], [11.1, 42.3, 1, "65% C 2p"], [12.1, 192.0, 1, "100% Fe 3d"], [12.5, 96.7, 2, "35% Fe 3d, 35% C 2p"], [13.3, 110.7, 2, "50% Fe 3d, 30% C 2p"], [13.4, 25.8, 5, "58% C 2p, 38% H 1s"], [13.7, 157.4, 1, "80% Fe 3d"], [14.3, 129.3, 2, "64% Fe 3d, 22% C 2p"], [21.4, 34.0, 4, "52% C 2s, 42% H 1s"], [61.7, 102.9, 3, "100% Fe 3p", "DFT's"], [67.2, 104.7, 3, "100% Fe 3p", "DFT's"], [97.3, 55.7, 1, "98% Fe 3s", "DFT's"], [102.4, 56.5, 1, "99% Fe 3s", "DFT's"], [278.2, 435.5, 4, "99% C 1s", "DFT's"]], "BEB_cross_section_Å²": {"10 eV": 0.165, "12 eV": 0.661, "15 eV": 1.92, "20 eV": 4.27, "30 eV": 7.44, "50 eV": 9.94, "70 eV": 10.5, "100 eV": 10.3, "200 eV": 8.53, "500 eV": 5.26, "1000 eV": 3.27}, "its_peak": {"eV": 77, "Å²": 10.5}, "BEB_rate_coefficient_for_Maxwellian_electrons_m³_per_s": {"kT = 2 eV": 3.5e-16, "kT = 3 eV": 2.6e-15, "kT = 5 eV": 1.6e-14, "kT = 10 eV": 7.7e-14}, "agreement": "Its first level, at 9.04 eV, is 1% above ωB97M-V's vertical ionisation energy. Its peak is 8% above that on Hartree–Fock's levels, and its rate at kT = 3 eV is 13% above theirs."}, "in_ωB97M-V": {"dipole_moment_D": 0.3, "mean_polarisability_Å³": 8.44}, "atoms_in_ωB97X-D3(BJ)_Å": "Fe 0.000 0.000 0.000; C -0.085 1.597 1.258; H -0.464 1.311 2.247; H -0.738 2.394 0.884; H 0.905 2.042 1.413; C 0.226 -1.697 -1.100; H -0.290 -1.644 -2.066; H -0.168 -2.575 -0.575; H 1.282 -1.901 -1.313", "run_times": ["ωB97X-D3(BJ) relaxations of a neutral species, with its vibrations, and its single points in four functionals and with spin–orbit coupling, and its ions at that structure, its Hartree–Fock orbitals and its dipole in small fields, in PySCF (9 atoms): 708 s on 4 vCPUs (AMD EPYC).", "ωB97X-D3(BJ) single points of a neutral and its cation, with the neutral's Hartree–Fock orbitals and G0W0 levels, in PySCF (9 atoms): 43 s on 4 vCPUs (AMD EPYC)."]}